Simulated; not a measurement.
{"formula": "Lu2Co3Ga9", "space_group": "Cmcm", "property": "electric field gradients and quadrupole couplings", "method": {"name": "r²SCAN", "program": "dft", "known_error": "In our tests on 74 crystals, 83 quadrupole couplings of various elements lay typically 10% from the measured ones, and within 25% four times in five, though small ones can be far off."}, "notes": ["The gradients are for atoms at rest. Vzz is the tensor's principal value of largest size. A coupling is the size of eQVzz/h, for the isotope's tabulated quadrupole moment Q (Stone, IAEA, INDC(NDS)-0833, 2021). A site's number counts its element's sites in the structure's order.", "Spin–orbit coupling is left out, which can move the gradients at and beside Lu. In our tests it moved some heavy elements' by next to nothing, and Bi's in Bi₂Se₃ by over half."], "caution": "Some of these results are doubtful; see the notes after them.", "values": {"sites": {"Lu": {"Vzz_1e21_V_per_m2": 0.66, "asymmetry": 0.09, "isotope": "175Lu", "quadrupole_coupling_size_MHz": 55.6, "highest_NQR_line_MHz": 11.9}, "Co1": {"Vzz_1e21_V_per_m2": 2.09, "asymmetry": 0.16, "isotope": "59Co", "quadrupole_coupling_size_MHz": 21.2, "highest_NQR_line_MHz": 4.53}, "Co2": {"Vzz_1e21_V_per_m2": 2.29, "asymmetry": 0.05, "isotope": "59Co", "quadrupole_coupling_size_MHz": 23.2, "highest_NQR_line_MHz": 4.97}, "Ga1": {"Vzz_1e21_V_per_m2": -4.52, "asymmetry": 0.99, "isotope": "69Ga", "quadrupole_coupling_size_MHz": 18.7, "highest_NQR_line_MHz": 10.8}, "Ga2": {"Vzz_1e21_V_per_m2": 9.79, "asymmetry": 0.01, "Vzz_axis": "at 67° to its shortest bond (to Co)", "isotope": "69Ga", "quadrupole_coupling_size_MHz": 40.5, "highest_NQR_line_MHz": 20.2}, "Ga3": {"Vzz_1e21_V_per_m2": 4.18, "asymmetry": 0.89, "Vzz_axis": "at 89° to its shortest bond (to Co)", "isotope": "69Ga", "quadrupole_coupling_size_MHz": 17.3, "highest_NQR_line_MHz": 9.7}, "Ga4": {"Vzz_1e21_V_per_m2": 6.09, "asymmetry": 0.06, "Vzz_axis": "at 61° to its shortest bond (to Co)", "isotope": "69Ga", "quadrupole_coupling_size_MHz": 25.2, "highest_NQR_line_MHz": 12.6}}}, "structure": {"cell": {"a": 12.512, "b": 7.242, "c": 9.26}, "sites": [["Lu", "8g", 0.1647, 0.1673, 0.25], ["Co", "4a", 0, 0, 0], ["Co", "8e", 0.3288, 0, 0], ["Ga", "4c", 0, 0.8797, 0.25], ["Ga", "8f", 0, 0.3341, 0.0614], ["Ga", "8g", 0.1076, 0.5572, 0.25], ["Ga", "16h", 0.1669, 0.167, 0.5716]], "relaxed_in": "r²SCAN", "starting_structure": "a calculated one from the Materials Project"}, "ground_state": {"method": "r²SCAN", "program": "dft", "energy_above_hull_meV_per_atom": 0, "magnetic_order": "none"}, "notes_on_the_results": {"notes": ["By Löwdin's projections, Ga1's p orbital along the axis of Vzz holds 0.78 electrons, and the two across it 0.72 each on average; Ga2's p orbital along the axis of Vzz holds 0.59 electrons, and the two across it 0.80 each on average; Ga4's p orbital along the axis of Vzz holds 0.68 electrons, and the two across it 0.80 each on average. These counts move charge from anions to cations, so they compare only between sites with like neighbours, and to about 0.03 electron. In our tests such counts followed large changes of a gradient, but not always those of about 10%.", "At Lu, Co1 and Co2, a coarser mesh of k-points may change the gradient by up to a quarter, or by 0.04 × 10²¹ V/m² where it is small.", "Where the asymmetry is near 1, Vzz's sign and axis say little."]}, "run_times": {"this_property": ["r²SCAN single point with electric field gradients, 2 runs (28 atoms): 36 s (144 k-points) and 77 s (240 k-points) on 16 vCPUs (AMD EPYC).", "r²SCAN single point (28 atoms, 240 k-points): 73 s on 16 vCPUs (AMD EPYC).", "Together these used 50 vCPU-minutes."]}}